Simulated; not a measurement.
{"formula": "Sr2Ta2O5N", "space_group": "P4/mmm", "property": "relaxed structure and formation energy", "method": {"name": "r²SCAN", "program": "dft", "known_error": "On oxides and halides in our tests, it missed measured formation enthalpies by 0.07 eV per atom and volumes by 1% on average. Its competing phases and elements may have used any of our builds. Put on one zero, their energies agreed within 0.13 meV per atom in nine of ten, but about one magnetic run in fifty ended in another state."}, "notes": ["A learned potential took the relaxation's first steps, and DFT finished it. No distortion of lower symmetry was looked for, except any that an order of spins or orbitals brings, so the crystal may be unstable against one.", "The values with spin–orbit coupling rest on a further run, with no atom moved. All the others leave it out.", "The hull is built from a list of measured and predicted phases of these elements, in the same method. Most of those were relaxed by a learned potential and then loosely by DFT, which in a few left the potential's cell as it was.", "In our tests the cohesive energies of 22 transition metals missed by 0.4 eV per atom on average, and a compound carries its elements' errors in proportion.", "The states at the Fermi level are averaged over about 0.1 eV.", "A label such as Sr1 counts that element's sites, in the structure's order.", "The formation energy is relative to fcc Sr (ferromagnetic in r²SCAN, unlike the real metal; the moments lower that metal by about 8 meV per Sr atom), bcc Ta, O₂ molecules and N₂ molecules.", "Our list of phases has no other structure of this formula, so none was compared."], "structure": {"cell": {"a": 4.016, "c": 8.12}, "sites": [["Sr", "1a", 0, 0, 0], ["Sr", "1b", 0, 0, 0.5], ["Ta", "2h", 0.5, 0.5, 0.2555], ["O", "1c", 0.5, 0.5, 0], ["O", "4i", 0, 0.5, 0.2429], ["N", "1d", 0.5, 0.5, 0.5]], "relaxed_in": "r²SCAN", "before_relaxation": {"source": "a calculated one from the Open Quantum Materials Database", "space_group": "P4/mmm", "cell": {"a": 4.012, "c": 8.12}, "sites": [["Sr", "1a", 0, 0, 0], ["Sr", "1b", 0, 0, 0.5], ["Ta", "2h", 0.5, 0.5, 0.2552], ["O", "1c", 0.5, 0.5, 0], ["O", "4i", 0, 0.5, 0.243], ["N", "1d", 0.5, 0.5, 0.5]]}}, "values": {"formation_energy_eV_per_atom": -2.929, "energy_above_hull_meV_per_atom": 27, "cohesive_energy_eV_per_atom": 6.78, "band_gap_eV": 0.0, "states_at_fermi_level_per_eV_per_atom": 0.18, "unenhanced_sommerfeld_coefficient_mJ_per_K2_per_mol_of_atoms": 0.44, "density_g_per_cm3": 8.0, "volume_Å3_per_atom": 13.1, "magnetic_order": "none", "formation_energy_with_spin_orbit_eV_per_atom": -2.928, "band_gap_with_spin_orbit_eV": 0.0, "states_at_fermi_level_with_spin_orbit_per_eV_per_atom": 0.18, "dimensions_of_bonding": 3, "is_polar": false, "nearest_neighbours_Å": {"Ta–N": 1.98, "Ta–O": 2.01, "Sr–O": 2.81, "Sr–N": 2.84}, "neighbours": {"Sr1": "12 O (8 at 2.81 and 4 at 2.84 Å) [SrO₁₂ cuboctahedron]", "Sr2": "4 N at 2.84 Å and 8 O at 2.90 Å [SrN₄O₈ cuboctahedron]", "Ta": "1 N at 1.98 Å and 5 O (4 at 2.01 and 1 at 2.07 Å) [TaNO₅ octahedron]", "O1": "2 Ta at 2.07 Å (180° apart) and 4 Sr at 2.84 Å", "O2": "2 Ta at 2.01 Å (174° apart) and 4 Sr (2 at 2.81 and 2 at 2.90 Å)", "N": "2 Ta at 1.98 Å (180° apart) and 4 Sr at 2.84 Å"}, "shortest_distances_of_other_pairs_Å": {"Sr–Ta": 3.46, "Ta–Ta": 3.97}, "lowest_mixture_of_other_formulas": [{"formula": "Sr5Ta4O15", "space_group": "P-3c1", "share_of_atoms": 0.6, "formation_energy_eV_per_atom": -3.329, "structure_is_from": "the Materials Project"}, {"formula": "Sr2TaO3N", "space_group": "Cmcm", "share_of_atoms": 0.175, "formation_energy_eV_per_atom": -2.794, "structure_is_from": "OQMD"}, {"formula": "SrTaO2N", "space_group": "Pmc2_1", "share_of_atoms": 0.125, "formation_energy_eV_per_atom": -2.678, "structure_is_from": "the Materials Project"}, {"formula": "TaN", "space_group": "P-62m", "share_of_atoms": 0.1, "formation_energy_eV_per_atom": -1.359, "structure_is_from": "the Materials Project"}], "energy_above_that_mixture_meV_per_atom": 27}, "notes_on_the_results": {"notes": ["Through its 12 O, Sr1 shares faces with 6 Sr and 8 Ta, and corners with 12 Sr. Through its 8 O and 4 N, Sr2 shares faces with 6 Sr and 8 Ta, and corners with 12 Sr. Through its 5 O and 1 N, Ta shares faces with 8 Sr, and corners with 6 Ta (Ta–N/O–Ta 174 to 180°).", "No lower state came from starting with parallel or opposed spins."]}, "run_times": {"relaxation_and_ground_state": ["The learned potential PET-MAD, first guess at the structure, which DFT may not use (10 atoms): 16 s on 4 vCPUs (AMD EPYC).", "r²SCAN single point, 13 runs: from 6 s (10 atoms, 150 k-points, spin-polarised, light settings) to 18 s (20 atoms, 72 k-points, spin-polarised, light settings) on 4 vCPUs (AMD EPYC), summing to 2.2 min.", "r²SCAN relaxation (10 atoms, 294 k-points, 5 steps): 16 s on 4 vCPUs (AMD EPYC).", "r²SCAN single point with band energies (10 atoms, 384 k-points, bands at 160 k-points): 8 s on 16 vCPUs (AMD EPYC).", "r²SCAN single point with density of states (10 atoms, 144 k-points, 1,152-point k-mesh for the density of states): 11 s on 4 vCPUs (AMD EPYC).", "r²SCAN+SOC single point with density of states (10 atoms, 144 k-points, 1,152-point k-mesh for the density of states): 17 s on 16 vCPUs (AMD EPYC).", "Together these used 18 vCPU-minutes."]}}